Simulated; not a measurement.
{"property": "capture of carriers at a defect's level", "host": "4H-SiC", "formula": "SiC", "space_group": "P6_3mc", "defect": "As on a site of Si next to an interstitial N", "symbol": "As_Si–N_i", "level": "(+2/+1)", "lies_on": "the quasi-cubic site of Si", "series": ["Capture at the levels of As_Si–N_i in 4H-SiC", "Capture at the (+2/+1) level of As_Si in 4H-SiC, alone and with a neighbouring defect", "Capture at the (+2/+1) level of N_i in 4H-SiC, alone and with a neighbouring defect"], "method": "Every value is calculated by DFT, and not measured, in our plane-wave PAW DFT code. Each is under its method's name: the screened hybrid HSE06; DD-r²SCAN, which is r²SCAN with a share of 1/ε∞ = 0.151 of unscreened exact exchange; the middle-range hybrid HISS; or plain r²SCAN, whose gap is too narrow. The cell has 160 sites, on r²SCAN's lattice, with a shifted 2×2×2 k-mesh and smooth cutoffs centred on 480 eV (HSE06 and HISS) and 510 eV (DD-r²SCAN and r²SCAN). Each charge's start came from a search of many sites, shapes and spins in r²SCAN and HSE06, on an earlier build. HSE06 relaxed those starts. To find two states that a downhill path joins, one charge's structure is then given the other charge and relaxed. Each method relaxed both states at those spins, and followed each along the line through the minima, with closed shells kept unpolarised. Lower electronic states were searched for at both minima's structures, and not at the other points. The points take a looser SCF tolerance than the default, which moved a test's energy by under 0.2 meV. Where the carrier leaves its orbital on the defect, the difference of the two curves is extended as a straight line. Levels have Kumagai and Oba's correction (Phys. Rev. B 89, 195205), and count from that method's own band edges. The ions beyond the cell are added, as a second vibration that a point charge displaces, to the relaxation energies, Huang–Rhys factors, light, barriers and cross-sections. Cross-sections follow Alkauskas, Yan and Van de Walle (Phys. Rev. B 90, 075202), on each method's anharmonic curves. All take HSE06's electron–phonon coupling with the bands within 26 meV of the edge, uncorrected for the cell's charge, and a point charge's Sommerfeld factor at HSE06's harmonic mean mass. That analysis is by our own code. There is no spin–orbit coupling, dispersion term, vibrational entropy or narrowing of the gap by vibrations.", "lab_check": {"result": "This kind missed most of the marks that were set before it was compared with measurements. Only its levels passed. The figures are HSE06's, mostly for Si, Ge and GaN, and no gate oxide or silicon nitride was checked.", "levels": "Passed in HSE06 and DD-r²SCAN, and missed in the other two. 55 of 57 were found, and missed by 0.13 eV on average (10% of the gap), and by up to 0.67. DD-r²SCAN's missed by 0.13, HISS's by 0.18 and r²SCAN's by 0.28. Differences within a host missed by 0.14 eV, which is 90% of their mean size, though those over 0.2 eV had the right sign in 93% of pairs. The only three in oxides (Ga₂O₃ and ZnO) were all about 0.4 eV too shallow (34 to 71% of their depth). HSE06's gaps of GaN and AlN are 8% too narrow, and the other hybrids' 5 to 16% too wide. Oxides' gaps may be further off.", "relaxation_energies": "Missed. 20 were too large by 0.17 eV on average (53% of the measured mean), as an offset and not a factor, and the other hybrids' were larger still. In GaN about 0.07 eV of that comes from how the measured ones are defined. Changes within a host were good to 28%, and those over 0.1 eV had the right sign in 96% of pairs. Ten phonon energies were 37% too low, largely as they leave out the ions beyond the cell.", "light": "Missed. All 16 energies were too low, by 0.45 eV on average (17%; DD-r²SCAN's missed by 12% and HISS's by 11%) and by up to 1.3 in ZnO, though changes over 0.2 eV within a host all had the right sign. Ten widths in GaN were within 11% on average, but their order was unreliable.", "cross_sections": "Missed badly. 30 of 44 got a value. The 16 that release under three times their relaxation energy were off by a median factor of 10, and by up to 10⁵. The other 14 were off by a median factor of about 6,000, and by up to 10¹⁰ or more, nearly all too low, as were all 7 at attractive centres.", "barriers": "Missed. The cross-sections' own had a value for only 11, which missed by 0.02 eV on average, or as much as their size. Of the 16 classical barriers on the curves, 8 were under 0.1 eV, and the rest were 0.12 to 2.3 eV. So a high barrier or a small cross-section here doesn't show that the real capture is slow."}, "known_error": "A random sample, of 69 levels of 25 defects, was repeated in HSE06 in a cell about twice as large, at one k-point. In gaps over 2 eV the levels moved by 0.3% of the gap on average, the relaxation energies by 1.5% of their mean and the barriers by 5% of theirs. In narrower gaps those were 1.3%, 7% and 27%, the last mostly in a few cases. Cross-sections typically moved under twofold, but at worst by over 10⁵ (in Ge). By the later, fuller set of those repeats, about one in nine distances between the minima, and one in seven Huang–Rhys factors, moved by 10% or more. Searching 26 crossings in all coordinates changed their barriers by about 20% of their mean, and lowered 5 by over 0.1 eV. In a small cell, VASP's HSE06 repeated 172 sums of the two relaxation energies to 0.3% of their mean in the wider gaps, and to 0.5% in the narrower. In one more it ended in another electronic state, and was 55% higher. A barrier that rests on an extended curve is rough. Searching 61 defects again, with three times the random moves, found a lower state at 7 of their 183 stable charges (4%).", "definitions": "Q is the mass-weighted distance along the straight line from the higher charge's minimum (x = 0) to the lower's (x = 1). A charge's relaxation energy is its energy at the other's structure above its own minimum. Its phonon energy is from the cell's curvature along Q about that minimum, and its Huang–Rhys factor counts the phonons in its relaxation. A barrier on the curves is the least classical energy at which the two states meet, with the carrier at its band's edge. Tunnelling or a crossing off the line can make a real activation energy far lower, and a repulsive centre's field adds to it. Marcus's is (released − λ)²/4λ, for the mean relaxation energy λ, where the two are within twofold. A capture is inverted if it releases more than the final charge's relaxation energy. Light's energies are vertical ones, between the level and that band's edge. They're given where they lie in the gap and both charges keep the carrier on the defect, and don't show that it glows. A width is at half height, for a Gaussian. It takes one vibration along the line for all those in the cell, and so is narrower than they would give wherever soft and stiff ones both take part. A cross-section is for direct capture by many phonons alone, into one final structure, and is the coefficient over √(3kT/m), with the density-of-states mass. It leaves out capture through excited or hydrogen-like states, other vibrations, Auger capture and light, so a real one can be far larger. The carrier is taken to be in its band, though many oxides trap holes by themselves. A host's atom between the sites, with an empty site beside it, has sometimes just swung aside by about 1 Å, with its bonds whole. A small v is a vacancy.", "notes_with_values_in_HSE06_unless_they_name_another_method": ["Some of these results are doubtful; see the notes after them."], "band_gap_eV": {"HSE06": 3.14, "DD-r²SCAN": 3.5, "HISS": 3.68, "r²SCAN": 2.61}, "level_above_valence_band_eV": {"HSE06": 0.26, "DD-r²SCAN": 0.28, "HISS": 0.37, "r²SCAN": -0.09}, "distance_between_the_minima_u½Å": {"HSE06": 0.83, "DD-r²SCAN": 0.79, "HISS": 0.82, "r²SCAN": 0.75}, "longest_move_of_an_atom_Å": {"HSE06": 0.07, "DD-r²SCAN": 0.06, "HISS": 0.06, "r²SCAN": 0.06}, "part_of_each_relaxation_energy_from_ions_beyond_the_cell_eV": 0.09, "states": [{"charge": 2, "net_spin_μB": 0, "structure_in_HSE06": "One N lies 0.72 Å from a 4-fold site of C, with 1 C at 1.29 Å and 2 Si at 1.76 to 1.80 Å. One As lies on a 4-fold site of Si, with 4 C at 1.88 to 1.91 Å. Those two atoms are 2.64 Å apart. Of the host's other atoms, these have drawn apart: Si–C from 1.90 to 2.55 Å and C–Si from 1.88 to 2.49 Å.", "relaxation_energy_eV": {"HSE06": 0.45, "DD-r²SCAN": 0.45, "HISS": 0.51, "r²SCAN": 0.37}, "phonon_energy_meV": {"HSE06": 66, "DD-r²SCAN": 69, "HISS": 72, "r²SCAN": 66}, "Huang_Rhys_factor": {"HSE06": 6.2, "DD-r²SCAN": 5.9, "HISS": 6.6, "r²SCAN": 5.1}}, {"charge": 1, "net_spin_μB": 1, "structure_in_HSE06": "One N lies 0.77 Å from a 4-fold site of C, with 1 C at 1.35 Å and 2 Si at 1.70 to 1.72 Å. One As lies on a 4-fold site of Si, with 4 C at 1.84 to 1.92 Å. Those two atoms are 2.66 Å apart. Of the host's other atoms, these have drawn apart: Si–C from 1.90 to 2.49 Å and C–Si from 1.88 to 2.51 Å.", "relaxation_energy_eV": {"HSE06": 0.5, "DD-r²SCAN": 0.5, "HISS": 0.56, "r²SCAN": 0.43}, "phonon_energy_meV": {"HSE06": 72, "DD-r²SCAN": 76, "HISS": 78, "r²SCAN": 73}, "Huang_Rhys_factor": {"HSE06": 6.5, "DD-r²SCAN": 6.2, "HISS": 6.8, "r²SCAN": 5.5}}], "electron_capture": {"reaction": "As_Si–N_i(+2) + e⁻ → As_Si–N_i(+1)", "centre": "attractive", "energy_released_eV": {"HSE06": 2.88, "DD-r²SCAN": 3.22, "HISS": 3.31, "r²SCAN": 2.7}, "barrier_rests_on_an_extended_curve_in": "HSE06, DD-r²SCAN, HISS and r²SCAN", "barrier_on_the_curves_eV": {"HSE06": "over 2.5", "DD-r²SCAN": "over 2.5", "HISS": "over 2.5", "r²SCAN": "over 2.5"}, "Marcus's_barrier_eV": {"HSE06": "over 2.5", "DD-r²SCAN": "over 2.5", "HISS": "over 2.5", "r²SCAN": "over 2.5"}, "emitted_light_eV": {"HSE06": 2.38, "DD-r²SCAN": 2.72, "HISS": 2.75, "r²SCAN": 2.27}, "its_width_at_0_K_eV": {"HSE06": 0.48, "DD-r²SCAN": 0.48, "HISS": 0.52, "r²SCAN": 0.45}, "doubts_on_the_cross_section": "In HSE06 the capture releases over three times its relaxation energy, where one vibration gives far too little, and other routes usually take over. An attractive centre often captures much faster through its hydrogen-like states.", "direct_multiphonon_cross_section_at_300_K_cm²": {"HSE06": "under 1e-24", "DD-r²SCAN": "under 1e-24", "HISS": "under 1e-24", "r²SCAN": "under 1e-24"}, "in_HSE06": {"coupling_eV_per_u½Å": 0.037, "coupling_taken_at": "As_Si–N_i(+1)", "Sommerfeld_factor_at_300_K": 19.0}}, "hole_capture": {"reaction": "As_Si–N_i(+1) + h⁺ → As_Si–N_i(+2)", "centre": "repulsive", "energy_released_eV": {"HSE06": 0.26, "DD-r²SCAN": 0.28, "HISS": 0.37, "r²SCAN": -0.09}, "barrier_on_the_curves_eV": {"HSE06": 0.02, "DD-r²SCAN": 0.02, "HISS": 0.01}, "Marcus's_barrier_eV": {"HSE06": 0.02, "DD-r²SCAN": 0.02, "HISS": 0.01, "r²SCAN": 0.15}, "absorbed_light_that_frees_the_carrier_eV": {"HSE06": 0.76, "DD-r²SCAN": 0.78, "HISS": 0.93, "r²SCAN": 0.34}, "direct_multiphonon_cross_section_at_300_K_cm²": {"HSE06": 5e-18, "DD-r²SCAN": 5.3e-18, "HISS": 6.3e-18, "r²SCAN": 1.5e-20}, "its_range_among_the_hybrids_in_decades": 0.1, "in_HSE06": {"coupling_eV_per_u½Å": 0.038, "coupling_taken_at": "As_Si–N_i(+2)", "Sommerfeld_factor_at_300_K": 0.0028, "coefficient_at_300_K_cm³_per_s": 4.6e-11, "cross_section_cm²": {"150 K": 8.9e-19, "450 K": 1e-17}, "its_activation_energy_near_300_K_eV": 0.05}}, "agreement_between_methods": {"the_level_lies": {"in the gap's lower half": "HSE06, DD-r²SCAN and HISS", "outside the gap": "r²SCAN"}, "the_lower_barrier_on_the_curves_is": {"the hole's": "HSE06, DD-r²SCAN, HISS and r²SCAN"}, "the_electron's_capture_is": {"inverted": "HSE06, DD-r²SCAN, HISS and r²SCAN"}, "the_hole's_capture_is": {"not inverted": "HSE06, DD-r²SCAN, HISS and r²SCAN"}, "range_of_λ_among_the_hybrids_as_percent_of_its_mean": 13}, "atoms_in_HSE06": {"orbital_that_takes_the_carrier": "By Löwdin's projections at x = 0.5 and one k-point, which can make like atoms differ, it has 60% on C1 (mostly p) and 10% on N1 (mostly p), and 5% on the half of the atoms that is furthest from the defect.", "bonds_and_near_distances_that_change_most_Å_from_+2_to_+1": ["Si2–N1 1.799 → 1.723", "C1–N1 1.285 → 1.348", "Si1–N1 1.755 → 1.698", "C1–As1 1.893 → 1.837", "C1–Si3 1.840 → 1.797", "Si4–C5 1.892 → 1.853"], "columns": "atom | place at x = 0, in Å from the defect's middle | move to x = 1, in Å | moments at x = 0 and 1, in μB | Bader charges likewise", "nearest_atoms": ["N1 | 0.84 0.83 -0.60 | 0.02 0.05 -0.02 | 0.00 0.11 | -1.95 -2.01", "As1 | -0.84 -0.83 0.60 | 0.04 0.02 0.00 | 0.00 0.05 | 1.47 1.51", "C1 | 0.90 -0.18 0.20 | -0.01 -0.04 -0.04 | 0.00 0.50 | -0.19 -0.64", "Si1 | 0.84 0.38 -2.29 | 0.02 0.02 0.05 | 0.00 0.04 | 2.93 2.95", "Si2 | 0.88 2.30 0.44 | -0.02 -0.03 -0.04 | 0.00 0.04 | 2.92 2.95", "C2 | -0.72 -2.55 -0.16 | -0.01 0.00 0.01 | 0.00 0.02 | -2.33 -2.36", "C3 | -0.71 -0.67 2.48 | -0.01 -0.01 0.01 | 0.00 0.02 | -2.34 -2.38", "C4 | -2.22 0.26 -0.15 | 0.00 0.00 0.01 | 0.00 0.00 | -2.30 -2.33", "Si3 | 2.58 -0.78 0.64 | -0.05 -0.02 -0.04 | 0.00 0.05 | 2.88 2.90", "C5 | 2.40 -2.46 -0.14 | 0.03 -0.04 0.01 | 0.00 0.03 | -2.81 -2.86", "Si4 | 3.96 -3.32 0.49 | 0.00 -0.01 0.00 | 0.00 0.01 | 2.87 2.88"]}, "curves_in_HSE06": {"columns": "x | Q in u½Å | the cell's energy in eV above its own minimum, of As_Si–N_i(+2) | of As_Si–N_i(+1). Brackets mark a point that the curve leaves out, as one charge's electrons are changing their state there or before it, and a dash one that wasn't obtained.", "points": ["-2.77 | -2.31 | 2.578 | (4.858)", "-2.01 | -1.67 | 1.389 | 3.338", "-1.30 | -1.08 | 0.595 | 2.049", "-0.62 | -0.52 | 0.139 | 1.060", "0.00 | 0.00 | 0.000 | 0.414", "0.25 | 0.21 | 0.022 | 0.235", "0.50 | 0.42 | 0.090 | 0.106", "0.75 | 0.62 | 0.202 | 0.027", "1.00 | 0.83 | 0.358 | 0.000", "1.57 | 1.31 | 0.882 | 0.145", "2.16 | 1.80 | 1.645 | 0.607", "2.75 | 2.30 | 2.620 | 1.407", "3.37 | 2.81 | 3.840 | 2.606"]}, "host_crystal": {"primitive_cell_Å": ["3.0779 0.0000 0.0000", "-1.5390 2.6655 0.0000", "0.0000 0.0000 10.0772"], "supercell_matrix": [[0, 4, 0], [2, -1, -1], [-5, -2, 0]], "nearest_image_Å": 12.3, "means_over_directions_in_r²SCAN": {"optical_permittivity": 6.64, "static_permittivity": 10.0, "mean_longitudinal_optical_phonon_meV": 121}, "masses_of_one_band_and_valley_in_HSE06": {"electron": {"density_of_states": 0.35, "harmonic_mean": 0.34}, "hole": {"density_of_states": 1.6, "harmonic_mean": 0.68}}}, "notes_on_the_results": {"notes_with_values_in_HSE06_unless_they_name_another_method": ["In the search for starts this pair at +2 lay above its separated parts at every Fermi level, so there it isn't bound, and would last only while they can't move.", "In r²SCAN the level lies outside the gap, so one of the two charges would give up its carrier to a band."]}, "run_times": ["HSE06 relaxation and search for lower electronic states in our DFT code, 3 runs (161 atoms): 29 to 41 s each on one H100.", "HSE06 in our DFT code: both charges' relaxations, the points of both curves, and the searches for lower electronic states (161 atoms): 249 s on one H100.", "HSE06 relaxation of the perfect supercell, and band edges in the primitive cell, in our DFT code (160 atoms): 14 s on one H200.", "HSE06 electron–phonon couplings with the band edges in our DFT code (161 atoms): 133 s on one H100.", "DD-r²SCAN in our DFT code: both charges' relaxations, the points of both curves, and the searches for lower electronic states (161 atoms): 314 s on one H100.", "DD-r²SCAN relaxation of the perfect supercell, and band edges in the primitive cell, in our DFT code (160 atoms): 15 s on one H200.", "HISS in our DFT code: both charges' relaxations, the points of both curves, and the searches for lower electronic states (161 atoms): 272 s on one H100.", "HISS relaxation of the perfect supercell, and band edges in the primitive cell, in our DFT code (160 atoms): 38 s on one H200.", "r²SCAN in our DFT code: both charges' relaxations, the points of both curves, and the searches for lower electronic states (161 atoms): 1,537 s on 32 vCPUs (Intel Xeon 6975P-C).", "r²SCAN relaxation of the perfect supercell, and band edges in the primitive cell, in our DFT code (160 atoms): 17 s on 32 vCPUs (AMD EPYC)."]}